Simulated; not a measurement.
{"formula": "Ba2ZnF6", "space_group": "I4/mmm", "property": "point defect", "of": {"defect": "Ba on Zn's site"}, "method": {"name": "r²SCAN supercell at one k-point, searched from several starting structures in PBEsol, corrected for its size, and set against HSE06's band edges", "program": "VASP 6.6.1, with our DFT code for the band edges and the permittivity, and pydefect 0.10.1 for the correction", "known_error": "This sort of defect wasn't checked systematically, but donors' levels deeper than 0.1 eV were 0.4 eV from measured ones on average, and anion vacancies' 0.6 eV; formation energies were 0.5 eV off for Schottky and Frenkel pairs, nearly all in halides, and a like calculation of neutral oxygen vacancies was 0.8 eV off."}, "notes": ["Charges from +2 to −2 were calculated, in a supercell of 81 atoms whose images lie 11.8 Å apart. There, at one mean-value k-point, away from Γ, VASP relaxed eleven defect structures with PBEsol, and then, with r²SCAN, the best at each charge that the defect held. A relaxation stops, often at its first step in the second functional, once it is predicted to gain under 4 meV more in the first or 8 meV in the second, and that gain is counted. One that runs out of steps may have up to 50 meV left. The size correction (after Kumagai and Oba) uses a static permittivity of 14.6 to 15.9 by axis.", "An electron that might trap itself beside it wasn't sought.", "The remaining notes are on the crystal's structure and ground state.", "The gap of a halide in r²SCAN is typically 25 to 35% too narrow, by our tests."], "caution": "Some of these results are doubtful; see the notes after them.", "structure": {"cell": {"a": 4.122, "c": 15.965}, "sites": [["Ba", "4e", 0, 0, 0.3496], ["Zn", "2a", 0, 0, 0], ["F", "4c", 0, 0.5, 0], ["F", "4d", 0, 0.5, 0.25], ["F", "4e", 0, 0, 0.1212]], "relaxed_in": "r²SCAN", "starting_structure": "a calculated one from the Materials Project"}, "values": {"stable_charges": null, "transition_levels": null, "formation_energy_with_fermi_level_at_valence_band_top_eV": null, "formation_energy_with_fermi_level_in_mid_gap_eV": null}, "ground_state": {"method": "r²SCAN", "program": "our DFT code", "energy_above_hull_meV_per_atom": 4, "magnetic_order": "none"}, "notes_on_the_results": {"notes": ["The band edges are HSE06's, by our DFT code, 7.3 eV apart. Aligned by the mean electrostatic potential, HSE06's valence-band top lies 1.30 eV below r²SCAN's, and its conduction-band bottom 0.38 eV above r²SCAN's, whose gap is 5.65 eV with the supercell's settings. Unless it is said below, a deep level stays put while those edges move, so its depth changes by that edge's shift.", "The defect's levels aren't settled, since at a charge of +2 a run didn't finish or didn't settle, and at a charge of 0 and −2 the whole cell rearranged.", "These further numbers aren't settled. States at a charge of 0 and −2 aren't counted, since the whole cell rearranged. If they are counted, then by r²SCAN's own states, at 0 and −2, (0/−2) lies 1.95 eV below the conduction-band bottom. The formation energy in mid-gap is then 3.36 eV, under the conditions of growth that favour the defect most.", "Another form of this crystal is 5 meV per atom lower, so this one may be unstable to a distortion that this supercell can't hold."]}, "run_times": {"this_property": ["Our DFT code, r²SCAN single point (9 atoms, 64 k-points): 5 s on 4 vCPUs (AMD EPYC).", "Our DFT code, HSE06 single point with band energies (9 atoms, 75 k-points, bands at 1 k-point): 26 s on 16 vCPUs (AMD EPYC).", "Our DFT code, r²SCAN single point with band energies (9 atoms, 147 k-points, bands at 4 k-points): 6 s on 4 vCPUs (AMD EPYC).", "Our DFT code, r²SCAN DFPT Γ-point phonons, permittivity and Born charges with their ground state (9 atoms, 64 k-points, further k-points of its own for the field's response): 30 s on 4 vCPUs (AMD EPYC).", "pydefect, finite-size charge corrections, 9 runs: 2 to 3 s each on 4 vCPUs (AMD EPYC), summing to 24 s.", "Its runs, timed or not, include those on the perfect crystal, and any on an element, but not those behind its hull of competing phases."]}}